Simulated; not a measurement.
{"formula": "CaRuIn4", "space_group": "Cmcm", "property": "electric field gradients and quadrupole couplings", "method": {"name": "r²SCAN", "program": "dft", "known_error": "In our tests on 74 crystals, 83 quadrupole couplings of various elements lay typically 10% from the measured ones, and within 25% four times in five, though small ones can be far off."}, "notes": ["The gradients are for atoms at rest. Vzz is the tensor's principal value of largest size. A coupling is the size of eQVzz/h, for the isotope's tabulated quadrupole moment Q (Stone, IAEA, INDC(NDS)-0833, 2021). A site's number counts its element's sites in the structure's order.", "Spin–orbit coupling is left out, which can move the gradients at and beside In. In our tests it moved some heavy elements' by next to nothing, and Bi's in Bi₂Se₃ by over half."], "caution": "Some of these results are doubtful; see the notes after them.", "values": {"sites": {"Ca": {"Vzz_1e21_V_per_m2": 2.14, "asymmetry": 0.1, "isotope": "43Ca", "quadrupole_coupling_size_MHz": 2.11, "highest_NQR_line_MHz": 0.453}, "Ru": {"Vzz_1e21_V_per_m2": -4.05, "asymmetry": 0.34, "isotope": "101Ru", "quadrupole_coupling_size_MHz": 45.0, "highest_NQR_line_MHz": 13.2}, "In1": {"Vzz_1e21_V_per_m2": -6.77, "asymmetry": 0.91, "Vzz_axis": "along b (towards a neighbouring In)", "isotope": "115In", "quadrupole_coupling_size_MHz": 126, "highest_NQR_line_MHz": 19.6}, "In2": {"Vzz_1e21_V_per_m2": -19.0, "asymmetry": 0.0, "Vzz_axis": "along b (towards a neighbouring Ru)", "isotope": "115In", "quadrupole_coupling_size_MHz": 355, "highest_NQR_line_MHz": 59.2}, "In3": {"Vzz_1e21_V_per_m2": 10.3, "asymmetry": 0.59, "Vzz_axis": "along b", "isotope": "115In", "quadrupole_coupling_size_MHz": 192, "highest_NQR_line_MHz": 31.0}}}, "structure": {"cell": {"a": 4.435, "b": 16.973, "c": 7.462}, "sites": [["Ca", "4c", 0, 0.3714, 0.25], ["Ru", "4c", 0, 0.7261, 0.25], ["In", "4a", 0, 0, 0], ["In", "4c", 0, 0.5687, 0.25], ["In", "8f", 0, 0.1847, 0.0479]], "relaxed_in": "r²SCAN", "starting_structure": "a calculated one from the Alexandria database"}, "ground_state": {"method": "r²SCAN", "program": "dft", "energy_above_hull_meV_per_atom": 123, "magnetic_order": "none"}, "notes_on_the_results": {"notes": ["By Löwdin's projections, In1's p orbital along the axis of Vzz holds 0.72 electrons, and the two across it 0.64 each on average; In2's p orbital along the axis of Vzz holds 0.80 electrons, and the two across it 0.59 each on average; In3's p orbital along the axis of Vzz holds 0.64 electrons, and the two across it 0.72 each on average. These counts move charge from anions to cations, so they compare only between sites with like neighbours, and to about 0.03 electron. In our tests such counts followed large changes of a gradient, but not always those of about 10%.", "At Ca and Ru, a coarser mesh of k-points may change the gradient by up to a quarter, or by 0.04 × 10²¹ V/m² where it is small.", "Where the asymmetry is near 1, Vzz's sign and axis say little."]}, "run_times": {"this_property": ["r²SCAN single point with electric field gradients, 2 runs (12 atoms): 16 s (360 k-points) and 21 s (756 k-points) on 16 vCPUs (Intel Xeon).", "r²SCAN single point (12 atoms, 360 k-points): 19 s on 16 vCPUs (Intel Xeon).", "Together these used 15 vCPU-minutes."]}}